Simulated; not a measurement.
{"formula": "V3Co2Ga2", "space_group": "R-3m", "property": "magnetic ground state among collinear orders", "method": {"name": "r²SCAN", "program": "dft", "known_error": "On metals of V to Ni other than oxides and halides in our tests, it told rightly whether a magnet has a net moment or is an antiferromagnet in 82 of 96, made strong magnets' net moments 14% too large on average, and gave moments to 13 of 22 that have no magnetic order. Its competing phases and elements may have used any of our builds. Put on one zero, their energies agreed within 0.13 meV per atom in nine of ten, but about one magnetic run in fifty ended in another state."}, "notes": ["The moments are spins alone, and a site's is that within a sphere whose radius is about 0.4 of its atom's shortest bond.", "A label such as V1 counts that element's sites, in the structure's order.", "r²SCAN puts the magnetic metals Cr, Fe and Co too low in energy beside many of their compounds, so one that has been made can seem unstable, most of all where that element is among its competing phases.", "Plain r²SCAN's moments in the antiferromagnetic metals that we tested were about right where the measured ones are large, but 1 to 2 μB too high where those are about 2 μB or less. Plain r²SCAN also gives moments, small or large, to many metals that have no magnetic order."], "caution": "Some of these results are doubtful; see the notes after them.", "values": {"magnetic_order": "antiferromagnetic", "kind_of_order_is_decided_in_this_method": true, "net_moment_μB_per_formula_unit": 0.0, "site_moments_μB": {"V1": [0.43, -0.43], "V2": [1.0, -1.0], "Co": [0.93, -0.93]}, "list_of_orders": [{"order": "the ground state's order (spins opposed in all of the V2–V2 pairs at 2.45 Å and none of the Co–Co pairs at 2.95 Å)", "energy_meV_per_magnetic_atom": -8.3}, {"order": "parallel spins (0.2 μB on only 1/3 of the V and 1.1 μB on Co)", "energy_meV_per_magnetic_atom": 0}, {"order": "spins opposed in 1/3 of the V2–V2 pairs at 2.45 Å and 1/3 of the Co–Co pairs at 2.95 Å (0.4 μB on only 2/3 of the V and 1.2 μB on Co)", "energy_meV_per_magnetic_atom": 26}]}, "structure": {"cell": {"a": 4.136, "c": 17.858}, "sites": [["V", "3a", 0, 0, 0], ["V", "6c", 0, 0, 0.1505], ["Co", "6c", 0, 0, 0.2847], ["Ga", "6c", 0, 0, 0.4222]], "relaxed_in": "r²SCAN", "starting_structure": "a calculated one from the Alexandria database"}, "ground_state": {"method": "r²SCAN", "program": "dft", "energy_above_hull_meV_per_atom": 96}, "notes_on_the_results": {"notes": ["By their coarse meshes of k-points, the list's energies can be several meV off.", "Spins are parallel out to 2.40 Å, and opposed in all of the V2–V2 pairs at 2.46 Å and in none of the Co–Co pairs at 2.95 Å. That leaves out the V atoms with smaller moments.", "This is the lowest state found from ten collinear starts. The list's distances and energies, per magnetic atom, are from rougher runs with fewer k-points, on the structure relaxed from parallel spins. With the two compared states relaxed and with the full k-points, this state lies 9.6 meV per magnetic atom below parallel spins. The list leaves out further states, from +34 up. The atoms that count as magnetic here are 2/3 of the V and all of the Co."]}}